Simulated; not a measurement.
{"formula": "Hf3Cu2Al7", "space_group": "R-3m", "property": "optical response and colour of a metal", "method": {"name": "r²SCAN", "program": "dft", "known_error": "In our tests on 21 metals, its reflectance near 633 nm missed the measured one by 4 percentage points in the median, but by 19 to 28 in copper, TiN and AuAl₂, and in an earlier test by 38 in VN."}, "notes": ["The spectrum is that of independent particles, without local fields or spin–orbit coupling. The free electrons' damping isn't calculated, but taken as 0.1 eV. The transitions between bands are smeared by 0.1 eV, and their lifetimes, which would smooth peaks and dips, are left out.", "A reflectance is a flat surface's at normal incidence, and the colour is that of its mirror reflection in daylight. They and ε are means over polarisations. The film is free-standing and has that mean ε, and the sunlight is AM1.5G. The sphere is far smaller than the wavelength, and a value for a range is a mean over photon energy.", "The lowest plasmon is taken as the first energy at which ε₁ rises through zero with an ε₂ under 2, or under 5 if that zero is sharp. The strongest peak of energy loss can lie far higher. Over 8 eV ε₁ often grazes zero, so the plasmon can be many eV wide, and another zero could have counted. Its energy hasn't been tested against measurement."], "values": {"unscreened_plasma_energy_of_free_electrons_eV": 3.13, "least_unscreened_plasma_energy_over_polarisations_eV": 2.77, "polarisation_of_plasmon_and_onset": "across c", "lowest_plasmon_eV": 16.73, "interband_onset_eV": null, "reflectance_percent": {"450 nm": 56, "550 nm": 59, "633 nm": 57, "650 nm": 58}, "permittivity_at_633_nm": {"ε1": 2.4, "ε2": 28}, "interband_ε2": {"0.5 eV": 60, "0.75 eV": 44, "1 eV": 41, "1.25 eV": 43, "1.5 eV": 34, "2 eV": 28, "3 eV": 20, "5 eV": 10}, "colour_CIELAB": {"L*": 81, "a*": -1, "b*": 2, "C*": 2}, "sunlight_absorbed_by_an_opaque_piece_percent": 40, "daylight_through_a_10_nm_film_percent": 16, "width_of_hyperbolic_range_eV": 0.0, "absorption_of_a_small_sphere_in_water_um2_per_um3": {"400 to 700 nm": 11, "700 to 1350 nm": 3.6}, "mean_interband_ε2_from_800_to_2500_nm": 43}, "structure": {"cell": {"a": 5.24, "c": 24.296}, "sites": [["Hf", "3a", 0, 0, 0], ["Hf", "6c", 0, 0, 0.1431], ["Cu", "6c", 0, 0, 0.3343], ["Al", "3b", 0, 0, 0.5], ["Al", "18h", 0.1638, 0.8362, 0.253]], "relaxed_in": "r²SCAN", "starting_structure": "a calculated one from the Alexandria database"}, "ground_state": {"method": "r²SCAN", "program": "dft", "energy_above_hull_meV_per_atom": 55, "magnetic_order": "none"}, "notes_on_the_results": {"notes": ["The free electrons' plasma energy is 3.13 eV (3.3 across c and 2.8 along c). The plasmon is given for light polarised across c, where the crystal conducts best. That polarisation's ε₁ first rises through zero at 0.70 eV, but with an ε₂ of 45 that is too damped to count as a plasmon. The lowest zero that is sharp, or has little loss, is the plasmon at 16.73 eV.", "For light polarised across c, the ε₂ of the transitions between bands is already over 1 at 0.3 eV, the lowest energy that is looked at, so no onset is given. A clear window, in which it stays under 1 just above the plasmon, is looked for only where the plasmon lies under 5 eV.", "At 633 nm, depending on the polarisation, it reflects 58% across c and 56% along c, a contrast of 2 points.", "The absorption of a small sphere of it in water has no strong, clear peak between 0.5 and 5 eV, but rises to 52 μm² per μm³ by 5 eV. The sphere's plasmon needs ε₁ near −3.5 and a small ε₂.", "From 0.3 eV, the lowest energy that is looked at, to 0.69 eV, ε₁ is negative for one polarisation and positive for another, and that is the widest of several such stretches. But to count as hyperbolic it has to be larger in size than ε₂ in both, and no such range is 0.05 eV wide. Within that stretch it comes nearest at 0.49 eV, where ε is −14 + 69i across c and 14 + 70i along c."]}, "run_times": {"this_property": ["r²SCAN single point with independent-particle optics (12 atoms, 338 k-points, 169-point k-mesh for the optics, 143 bands, k·p interpolation between the k-points): 67 s on 4 vCPUs (AMD EPYC)."]}}